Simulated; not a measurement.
{"material": "amorphous Zr₄₂Hf₂₅Ti₂₅Ta₈ oxide", "nominal_atomic_percent": {"Hf": 8.22, "O": 67.11, "Ta": 2.63, "Ti": 8.22, "Zr": 13.82}, "how_its_cells_were_made": "The learned potential PET-MAD-S 1.6 cooled 6 melts of about 99 atoms (starting temperature 3700 to 4400 K) at 82 to 290 K/ps, with its pressure corrected to DFT's, to 45% of their starting temperature, and then to 300 K in a few ps. VASP, in r²SCAN+rVV10 without spin, then relaxed each glass's atoms and volume at 0 K. Springs kept the hot anions from pairing. So fast a quench leaves more disorder than a real glass has, and the composition may really crystallise or unmix.", "cell": "Number 3 of 6. One cell's values scatter about the glass's.", "atoms_in_the_cell": {"Hf": 8, "O": 65, "Ta": 2, "Ti": 8, "Zr": 14}, "structure": {"method": "A learned potential's quench, last relaxed in r²SCAN+rVV10 by our DFT code.", "cubic_cell_side_angstrom": 10.514, "positions_angstrom": {"Hf": [[6.48, 6.82, 4.33], [1.06, 10.08, 3.33], [10.46, 3.13, 8.23], [6.07, 3.08, 4.87], [10.41, 8.94, 9.79], [8.04, 7.24, 7.38], [9.29, 1.63, 0.25], [6.32, 4.0, 1.69]], "O": [[6.18, 1.75, 9.11], [3.21, 4.37, 5.41], [7.66, 5.72, 8.74], [3.98, 9.2, 5.87], [9.6, 2.96, 4.53], [5.84, 4.95, 5.36], [7.51, 2.36, 0.97], [2.68, 6.94, 6.57], [1.17, 8.74, 7.95], [10.01, 10.26, 0.89], [1.11, 7.28, 10.2], [5.08, 4.04, 7.99], [4.76, 3.33, 3.21], [0.54, 2.19, 9.95], [6.49, 8.59, 5.51], [0.18, 6.18, 6.29], [4.75, 10.14, 0.54], [8.96, 3.8, 9.86], [7.79, 0.16, 10.09], [4.37, 6.76, 4.77], [5.79, 0.12, 6.9], [6.95, 1.15, 4.49], [2.99, 2.84, 8.47], [6.68, 2.57, 6.76], [8.94, 4.06, 7.09], [4.49, 0.52, 3.12], [4.11, 8.26, 8.74], [2.84, 9.07, 3.49], [1.72, 10.12, 10.06], [5.15, 2.19, 1.19], [8.76, 1.99, 8.55], [9.02, 0.73, 6.2], [1.35, 0.89, 4.96], [0.44, 4.96, 8.92], [4.13, 1.94, 5.63], [7.01, 8.86, 8.18], [8.1, 6.31, 5.57], [8.96, 7.85, 0.42], [7.42, 3.64, 3.47], [10.03, 5.42, 4.0], [9.67, 7.24, 8.6], [2.32, 3.0, 3.45], [7.08, 10.32, 1.99], [8.17, 7.68, 3.4], [8.03, 5.09, 1.35], [1.09, 1.22, 7.72], [2.21, 0.57, 2.05], [3.72, 0.4, 8.77], [5.62, 5.74, 2.74], [5.47, 8.57, 3.22], [3.19, 8.24, 1.04], [0.11, 5.36, 1.34], [9.54, 10.05, 8.4], [9.52, 10.36, 3.62], [5.75, 6.87, 7.16], [9.26, 8.54, 6.24], [3.09, 5.25, 1.4], [0.25, 8.22, 2.65], [2.83, 2.59, 0.45], [0.92, 3.47, 6.33], [5.64, 4.49, 10.38], [9.95, 2.35, 1.98], [2.15, 6.52, 3.64], [1.01, 8.75, 5.11], [3.08, 5.64, 8.63]], "Ta": [[5.25, 8.69, 7.31], [3.44, 2.01, 2.14]], "Ti": [[8.82, 1.3, 4.53], [4.21, 9.31, 2.22], [2.8, 7.83, 4.96], [2.29, 2.57, 5.24], [10.0, 4.52, 5.68], [2.08, 1.35, 9.29], [6.4, 0.84, 0.63], [3.41, 9.37, 9.99]], "Zr": [[0.26, 10.02, 6.7], [3.73, 4.28, 9.92], [9.36, 4.11, 2.58], [7.67, 0.43, 8.0], [3.76, 5.18, 3.49], [8.65, 9.07, 1.97], [4.73, 1.91, 7.69], [9.33, 5.79, 10.19], [4.23, 5.5, 6.77], [7.27, 3.72, 8.53], [9.86, 7.41, 4.65], [1.59, 6.7, 1.59], [5.53, 10.21, 4.72], [1.26, 6.65, 8.06]]}}, "density": {"method": "The volume that VASP's r²SCAN+rVV10 gave after the learned potential's quench.", "known_error": "It was 4% from the measured density (root mean square) in 45 oxide glasses and dense films.", "g_per_cm3": 6.41}, "thermal_conductivity": {"method": "Calculated by the harmonic theory of Allen and Feldman, in r²SCAN+rVV10 without spin, by our plane-wave PAW DFT code. That relaxed the cell's atoms again at its volume, to 0.003 eV/Å, and found its force constants by perturbation theory, at 500 eV and Γ. They were interpolated to 4×4×4 wavevectors, with the long-ranged forces of the Born charges. A mode's diffusivity sums its couplings to the others by the heat flux, and we gave that sum's delta function a Gaussian's standard deviation of 1.2 meV, which is four spacings of the lower half of the modes. The modes have Bose–Einstein statistics, and the structure is frozen at every temperature. Anharmonicity, the long free paths of sound waves, any electrons' heat and a film's interfaces are left out.", "known_error": "It usually reads low, and it failed its check on films. For about 55 bulk oxide glasses at room temperature, it gave a median 0.8 of the measured value, and 0.65 to 1.1 for eight in ten. About a quarter of those were measured as diffusivities, which we multiplied by our own heat capacities. For 19 oxide and nitride films the median was 0.8 too, but that range was 0.5 to 1.6, and it predicted the changes between one laboratory's films no better than assuming none. In–Zn and In–Ga–Zn oxides read 0.45 to 0.75, and no oxide of Hf or Zr could be checked. Other temperatures are nearly unchecked, and the cold values can be much lower still, as Si₃N₄'s was at 100 K.", "at_300_k_w_per_m_k": 0.947, "along_x_y_and_z_at_300_k_w_per_m_k": [0.956, 0.961, 0.925], "by_temperature_w_per_m_k": {"100 K": 0.426, "150 K": 0.621, "200 K": 0.767, "250 K": 0.873, "300 K": 0.947, "400 K": 1.04, "500 K": 1.09, "600 K": 1.12}}, "dielectric_response": {"method": "Perturbation theory in r²SCAN+rVV10 by our DFT code, on a shifted 2×2×2 mesh, with the ions' part from the harmonic modes at Γ. One soft mode can dominate that part in a cell.", "known_error": "These weren't themselves checked against measurements. In 356 oxide cells both constants were a median 2% above those of a method in VASP, whose static constant erred by about 25% against measured oxides. That one was 1.6 to 1.8 times too high for five of nine films with much La or Zr, and only 0.4 to 0.6 of the four highest measured constants, those of Nb₂O₅, SrTa₂O₆, LaLuO₃ and a bismuth borate.", "electronic_dielectric_constant": 4.89, "static_dielectric_constant": 23.4, "mean_born_charges_e": {"Hf": 5.18, "O": -2.58, "Ta": 6.06, "Ti": 5.05, "Zr": 5.29}}, "notes_on_the_results": {"remarks": ["1 of the 6 melts showed Bragg peaks at first, and ended amorphous only when cooled again, faster."]}, "run_times": ["r²SCAN+rVV10 relaxation, perturbation theory with a field and Allen–Feldman sums in our DFT code (97 atoms): 568 s on 16 vCPUs (AMD EPYC)."]}